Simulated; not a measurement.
{"material": "amorphous SiO₂/largely crystalline HfO₂ with an oxide layer of 50% Mg and 50% Tm, at 3.6×10¹⁴ cations/cm²", "family": "thinner and thicker dipole layers between amorphous silica and largely crystalline hafnia", "design": {"dopant": "Mg", "codopant": "Tm", "share": 50, "cations": 4}, "added_cations_1e14_per_cm2": {"Mg": 1.81, "Tm": 1.81}, "method": "Learned potentials made this structure. NEP89 quenched the two films, and PET-MAD relaxed them, and then, with every mass set to 25 u, melted the middle of the stack at 5000 K, held it at 3200 K for 4.5 ps, cooled it to 1400 K in 9 ps and then to 100 K, and relaxed it. r²SCAN in our DFT code at 500 eV (PAW, Γ point, dipole correction) then relaxed it for up to 12 steps, towards 0.12 eV/Å. Atoms tagged 0 stayed where the potentials put them, and those tagged 2 moved as one body. The undoped stacks' and crystalline oxides' values were calculated beforehand in our DFT code, with the same PAW files. A threshold shift is the vacuum step of a blank, which is the same stack with a layer of HfO₂, less this stack's. The learned potential is poor for open 4f shells, so it melted Lu in place of Tm, and only the DFT relaxation tells the two apart. There Tm is trivalent, with its 4f electrons held in the core, so their levels are left out of the gap. The blank's layer has as many cations as this one. What HSE06 adds to the blank is taken from a blank with eight. No cell was tested for whether bonds still join the silica to the hafnia.", "check_against_measurements": "At this dose the method failed its check. With La, Al and Y, mean shifts from the blank were 0.165 V off, where predicting no shift gives 0.166, though the three came out in the measured order. From the stack with no layer, which wasn't the check's zero, they were 0.05 V off. The measured values were interpolated or scaled from other doses, and the other elements and quantities are unchecked at this one. Measured with Mg alone, in other stacks: −0.2 V (Ritzenthaler et al., ICICDT 2015) and −0.5 V (Sato et al., VLSI Symposium 2008), both at unknown doses. No measured shift was compared for Tm.", "limits": "There is no silicon channel, gate metal or fixed charge, and the layer was put at the interface by hand. The potentials have no explicit long-range electrostatics. PET-MAD's energies favour large dipoles more than r²SCAN's do, so it probably exaggerates differences between layers. The slab's free faces can set its gap. The melt's height is fixed by an assumed volume for each oxide, which the added thickness mostly repeats.", "note": "This is one small glass. Its step scatters from glass to glass by 0.6 to 1.2 V, depending on the layer, so only the mean of many is a prediction. A state's shares are as our DFT code divides it among the atoms, and another division would give other shares.", "caution": "Some of these results are doubtful; see the notes after them.", "zero_of_the_shifts": "The blank only adds HfO₂ to HfO₂, which should shift nothing, yet its vacuum step lies 0.21 ± 0.05 V from that of the stack with no layer, for an unknown cause. So the zero of these shifts is unsure by about that much, and those from the blank were mostly more negative than the measured ones.", "threshold_shift_of_all_cells_V": {"mean": -0.26, "standard_error": 0.084, "cells": 127, "mean_from_the_stack_with_no_layer": -0.047}, "r2SCAN": {"vacuum_step_hafnia_less_silica_eV": 1.084, "slab_gap_eV": 2.914, "highest_filled_state_shares": {"O": 0.95, "Si": 0.0, "Hf": 0.05, "Mg": 0.0, "Tm": 0.0}, "lowest_empty_state_shares": {"O": 0.65, "Si": 0.34, "Hf": 0.0, "Mg": 0.01, "Tm": 0.0}, "threshold_shift_V": -1.762, "largest_force_left_eV_per_angstrom": 0.073, "dopants": {"Mg": {"effective_coordination_number": 4.44, "oxygen_bond_angstrom": 2.082, "share_of_its_oxygens_on_Si": 0.8, "share_of_its_oxygens_on_Hf": 0.3}, "Tm": {"effective_coordination_number": 4.83, "oxygen_bond_angstrom": 2.189, "share_of_its_oxygens_on_Si": 0.6, "share_of_its_oxygens_on_Hf": 0.7}}, "Si_O_Si_bridges": 40, "oxygens_on_one_Si": 15, "O_O_bonds": 0}, "structure_from_the_learned_potentials": {"cell_angstrom": [10.5, 10.5, 28.0], "elements": "O Si O Si O O O O O O Si O Si O O O O Si O Si O O O Si O O Si O O O O Si Si Si O O Si O Si O O O O O O O Si Si Si O Si O Si Si O Si O O O O Si O Si Si O O O O O O Si O O Hf O O O O O O O Hf O O Hf O O Hf Hf Hf Hf O O O O O Hf O O O O O Hf O Hf Hf Hf O Hf O Hf Hf O O O Hf O Hf Hf O O O O Hf O O O O O O Hf O O Hf O O Hf O O Hf Hf O O O Mg O Tm O O Tm Mg O O", "tags": "100011000101101101011011100110011111000111001110001001111000010000000100112112122211122211122211212112212121122112112112212212222112221121122211111111111", "positions_angstrom": [[1.542, 5.259, 13.805], [8.499, 0.38, 6.684], [6.005, 5.307, 8.276], [9.253, 5.872, 7.219], [1.172, 10.385, 18.822], [6.911, 3.612, 10.161], [2.183, 1.842, 8.464], [8.112, 10.235, 8.127], [0.698, 2.908, 6.544], [6.256, 9.052, 9.71], [9.8, 2.844, 7.391], [9.358, 5.042, 10.807], [0.936, 1.441, 9.423], [5.594, 0.103, 7.657], [5.873, 3.066, 14.92], [9.863, 9.509, 13.006], [1.512, 9.627, 8.133], [6.261, 7.761, 10.678], [10.091, 1.973, 8.728], [9.194, 6.551, 10.146], [4.372, 4.253, 10.032], [7.318, 10.379, 5.672], [6.878, 1.031, 10.002], [5.166, 6.838, 13.265], [6.079, 2.243, 12.314], [7.854, 5.862, 6.386], [1.434, 7.113, 6.37], [1.686, 8.032, 12.523], [2.535, 8.399, 10.113], [1.994, 0.681, 6.104], [9.397, 4.352, 7.757], [1.652, 7.383, 11.056], [0.901, 9.179, 13.39], [1.455, 3.669, 13.723], [8.717, 4.716, 13.416], [5.049, 6.778, 10.168], [5.011, 2.874, 6.469], [5.503, 6.865, 6.169], [4.252, 7.87, 6.176], [7.776, 7.143, 10.705], [2.536, 6.007, 10.938], [0.821, 0.899, 10.838], [9.069, 6.907, 8.482], [4.816, 9.271, 5.461], [0.107, 7.259, 10.575], [4.676, 5.466, 12.4], [7.078, 2.258, 11.088], [2.5, 8.381, 8.525], [2.096, 2.129, 6.86], [8.59, 2.023, 6.661], [4.112, 5.638, 10.84], [5.71, 4.23, 5.888], [5.738, 3.947, 9.152], [9.358, 4.007, 12.112], [8.644, 2.537, 11.634], [1.079, 9.554, 17.348], [0.328, 3.316, 12.479], [1.685, 7.072, 7.989], [0.053, 6.23, 6.251], [9.991, 10.393, 6.378], [1.025, 9.971, 6.603], [0.781, 8.561, 14.897], [6.66, 10.376, 8.839], [6.28, 5.552, 6.675], [3.852, 8.416, 7.643], [5.303, 1.534, 5.587], [3.381, 3.003, 6.435], [5.571, 2.79, 8.013], [1.128, 8.597, 5.775], [1.546, 0.151, 13.407], [5.718, 0.02, 6.034], [2.946, 6.941, 5.684], [1.105, 5.281, 18.877], [6.491, 10.153, 17.847], [6.477, 9.263, 20.72], [6.361, 1.499, 16.937], [1.87, 4.941, 16.496], [6.475, 4.016, 20.721], [2.378, 10.262, 16.665], [8.228, 3.69, 22.532], [8.227, 8.942, 22.533], [4.725, 5.131, 21.014], [3.775, 3.256, 18.392], [3.716, 1.928, 16.409], [9.844, 1.196, 18.366], [9.976, 9.264, 20.716], [1.234, 1.248, 22.479], [8.226, 10.379, 21.006], [9.942, 6.598, 18.384], [3.056, 5.32, 18.107], [8.205, 5.833, 15.086], [9.979, 1.29, 20.525], [4.728, 1.248, 22.479], [2.973, 4.018, 20.722], [8.511, 0.815, 14.103], [0.764, 7.99, 17.568], [4.728, 10.378, 21.007], [6.863, 5.764, 16.655], [1.224, 3.688, 22.539], [4.401, 4.937, 16.26], [4.989, 0.301, 14.319], [6.476, 6.541, 20.53], [2.976, 7.794, 22.111], [8.345, 5.326, 18.94], [2.976, 2.541, 22.106], [0.323, 3.708, 16.761], [9.977, 2.544, 22.107], [8.634, 7.657, 14.863], [2.989, 1.31, 18.242], [1.222, 8.941, 22.533], [1.226, 5.129, 21.014], [9.116, 9.577, 15.048], [6.267, 6.315, 14.302], [2.979, 1.294, 20.519], [1.146, 2.304, 18.005], [5.066, 6.812, 16.117], [4.722, 3.688, 22.535], [5.163, 3.196, 16.86], [6.842, 6.622, 18.523], [9.979, 4.013, 20.72], [8.219, 1.251, 22.477], [0.705, 2.915, 14.99], [1.232, 6.501, 22.483], [1.225, 10.38, 21.006], [7.334, 9.926, 15.96], [2.981, 6.544, 20.527], [2.975, 9.269, 20.724], [9.976, 6.54, 20.529], [8.228, 6.5, 22.485], [8.176, 0.103, 18.853], [6.628, 1.157, 14.848], [6.474, 1.291, 20.521], [4.728, 8.938, 22.533], [6.477, 7.792, 22.111], [2.897, 2.89, 13.545], [9.164, 2.662, 17.347], [9.977, 7.796, 22.109], [5.833, 8.169, 17.489], [4.005, 7.296, 14.322], [6.474, 2.543, 22.104], [8.228, 5.13, 21.012], [4.726, 6.498, 22.489], [4.672, 0.129, 18.741], [4.97, 5.581, 18.821], [4.824, 3.414, 13.281], [9.7, 5.508, 16.511], [1.93, 6.716, 15.274], [5.767, 7.95, 12.236], [10.186, 10.304, 16.758], [3.051, 0.872, 14.715], [10.146, 1.057, 12.588], [8.416, 7.857, 18.332], [3.282, 7.065, 16.995]]}, "structure_after_r2SCAN": {"cell_angstrom": [10.5, 10.5, 28.0], "elements": "O Si O Si O O O O O O Si O Si O O O O Si O Si O O O Si O O Si O O O O Si Si Si O O Si O Si O O O O O O O Si Si Si O Si O Si Si O Si O O O O Si O Si Si O O O O O O Si O O Hf O O O O O O O Hf O O Hf O O Hf Hf Hf Hf O O O O O Hf O O O O O Hf O Hf Hf Hf O Hf O Hf Hf O O O Hf O Hf Hf O O O O Hf O O O O O O Hf O O Hf O O Hf O O Hf Hf O O O Mg O Tm O O Tm Mg O O", "tags": "100011000101101101011011100110011111000111001110001001111000010000000100112112122211122211122211212112212121122112112112212212222112221121122211111111111", "positions_angstrom": [[1.666, 5.303, 13.623], [8.499, 0.38, 6.684], [6.005, 5.307, 8.276], [9.253, 5.872, 7.219], [1.414, 10.464, 18.559], [6.947, 3.619, 10.113], [2.183, 1.842, 8.464], [8.112, 10.235, 8.127], [0.698, 2.908, 6.544], [6.276, 9.029, 9.642], [9.8, 2.844, 7.391], [9.428, 5.036, 10.667], [0.939, 1.443, 9.418], [5.594, 0.103, 7.657], [6.16, 3.176, 14.781], [10.016, 9.521, 12.834], [1.512, 9.627, 8.133], [6.28, 7.75, 10.613], [10.091, 1.973, 8.728], [9.225, 6.568, 10.128], [4.377, 4.242, 10.01], [7.318, 10.379, 5.672], [6.896, 1.035, 9.974], [5.244, 6.883, 13.171], [6.254, 2.27, 12.296], [7.854, 5.862, 6.386], [1.434, 7.113, 6.37], [1.8, 7.995, 12.49], [2.562, 8.399, 10.101], [1.994, 0.681, 6.104], [9.397, 4.352, 7.757], [1.683, 7.363, 11.032], [1.04, 9.216, 13.275], [1.637, 3.716, 13.486], [8.867, 4.692, 13.264], [5.059, 6.779, 10.091], [5.011, 2.874, 6.469], [5.503, 6.865, 6.169], [4.252, 7.87, 6.176], [7.791, 7.126, 10.678], [2.545, 5.983, 10.832], [0.85, 0.823, 10.797], [9.069, 6.907, 8.482], [4.816, 9.271, 5.461], [0.131, 7.284, 10.562], [4.73, 5.512, 12.319], [7.19, 2.271, 11.03], [2.5, 8.381, 8.525], [2.096, 2.129, 6.86], [8.59, 2.023, 6.661], [4.126, 5.648, 10.788], [5.71, 4.23, 5.888], [5.738, 3.947, 9.152], [9.498, 3.998, 11.963], [8.777, 2.542, 11.478], [1.291, 9.634, 17.09], [0.503, 3.363, 12.24], [1.685, 7.072, 7.989], [0.053, 6.23, 6.251], [9.991, 10.393, 6.378], [1.025, 9.971, 6.603], [0.884, 8.637, 14.784], [6.66, 10.376, 8.839], [6.28, 5.552, 6.675], [3.852, 8.416, 7.643], [5.303, 1.534, 5.587], [3.381, 3.003, 6.435], [5.571, 2.79, 8.013], [1.128, 8.597, 5.775], [1.722, 0.162, 13.255], [5.718, 0.02, 6.034], [2.946, 6.941, 5.684], [1.326, 5.377, 18.637], [6.713, 10.22, 17.645], [6.726, 9.371, 20.464], [6.608, 1.556, 16.738], [2.108, 4.895, 16.291], [6.723, 4.124, 20.466], [2.583, 10.334, 16.388], [8.476, 3.798, 22.277], [8.475, 9.05, 22.278], [4.973, 5.239, 20.759], [4.03, 3.29, 18.209], [3.996, 2.014, 16.194], [10.074, 1.276, 18.137], [10.224, 9.372, 20.461], [1.482, 1.356, 22.224], [8.474, 10.487, 20.751], [10.181, 6.676, 18.146], [3.269, 5.307, 17.909], [8.373, 5.87, 14.899], [10.227, 1.398, 20.27], [4.976, 1.356, 22.224], [3.222, 4.126, 20.466], [8.727, 0.874, 13.937], [1.008, 8.061, 17.32], [4.976, 10.486, 20.752], [7.061, 5.786, 16.45], [1.472, 3.796, 22.284], [4.589, 4.952, 16.047], [5.194, 0.371, 14.13], [6.725, 6.649, 20.275], [3.224, 7.902, 21.856], [8.597, 5.421, 18.678], [3.224, 2.649, 21.851], [0.515, 3.732, 16.478], [10.225, 2.652, 21.852], [8.766, 7.686, 14.622], [3.228, 1.382, 18.004], [1.47, 9.049, 22.278], [1.474, 5.237, 20.759], [9.265, 9.6, 14.887], [6.402, 6.353, 14.123], [3.227, 1.402, 20.264], [1.374, 2.379, 17.725], [5.216, 6.838, 15.977], [4.97, 3.796, 22.28], [5.45, 3.284, 16.719], [7.088, 6.711, 18.283], [10.228, 4.121, 20.465], [8.467, 1.359, 22.222], [0.905, 2.897, 14.718], [1.481, 6.609, 22.228], [1.473, 10.488, 20.751], [7.496, 9.972, 15.743], [3.229, 6.652, 20.272], [3.223, 9.377, 20.469], [10.224, 6.648, 20.274], [8.476, 6.608, 22.23], [8.416, 0.188, 18.603], [6.827, 1.239, 14.654], [6.723, 1.399, 20.266], [4.976, 9.046, 22.278], [6.725, 7.9, 21.856], [3.089, 2.974, 13.293], [9.365, 2.74, 17.128], [10.225, 7.904, 21.854], [6.036, 8.226, 17.278], [4.104, 7.345, 14.221], [6.722, 2.651, 21.849], [8.476, 5.238, 20.757], [4.975, 6.606, 22.234], [4.898, 0.204, 18.498], [5.222, 5.633, 18.542], [5.017, 3.512, 13.225], [9.981, 5.604, 16.217], [2.006, 6.742, 15.183], [5.776, 8.013, 12.136], [10.383, 10.374, 16.54], [3.256, 0.963, 14.521], [10.269, 1.066, 12.537], [8.663, 7.942, 18.03], [3.437, 7.064, 16.829]]}, "notes_on_the_results": {"known_limit": "Where our DFT code holds a lanthanide's 4f shell in the core, it uses pslibrary's PAW files with an added f projector. That projector was set by agreement with VASP, so a repeat in VASP isn't wholly independent. "}, "run_times": ["melt and quench of 2 cells with the learned potential PET-MAD, 64 runs (153 atoms): 1,889 to 3,567 s each on 4 vCPUs (AMD EPYC, Intel Xeon).", "r²SCAN relaxation in our DFT code, 128 runs (153 atoms): 100 to 646 s each on 16 vCPUs (AMD EPYC, Intel Xeon).", "HSE06 single point in our DFT code, 4 runs (153 atoms): 414 to 759 s each on 16 vCPUs (AMD EPYC)."]}